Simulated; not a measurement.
{"formula": "La3Cu2Ag4", "space_group": "C2/m", "property": "plasma frequency and Fermi velocity", "method": {"name": "r²SCAN", "program": "The DFT code and BoltzTraP2 26.3.1", "known_error": "In our tests on 28 metals, its plasma frequencies missed the measured ones by 13% in the median and were mostly too high, most of all in the magnets Fe and FeSn, at 1.7 and 2.6 times the measured."}, "notes": ["BoltzTraP2 interpolated the bands from 2023 irreducible k-points. The sums over the Fermi surface are at 300 K, without spin–orbit coupling. The plasma frequency is Drude's, unscreened. All electrons are taken to have one mean free path λ, which isn't calculated. Correlations that make electrons heavier are left out."], "structure": {"cell": {"a": 11.101, "b": 4.602, "c": 8.882, "beta": 111.06}, "sites": [["La", "2a", 0, 0, 0], ["La", "4i", 0.3303, 0, 0.3399], ["Cu", "4i", 0.3943, 0, 0.7234], ["Ag", "4i", 0.0528, 0, 0.3799], ["Ag", "4i", 0.2815, 0, 0.9362]], "relaxed_in": "r²SCAN", "starting_structure": "a calculated one from the Alexandria database"}, "values": {"plasma_frequency_eV": 4.49, "rms_fermi_velocity_1e5_m_per_s": 5.33, "resistivity_times_mean_free_path_1e-16_ohm_m2": 13.7, "lowest_plasma_frequency_eV": 3.76, "highest_plasma_frequency_eV": 4.87, "resistivity_times_mean_free_path_along_best_axis_1e-16_ohm_m2": 11.6, "resistivity_times_mean_free_path_along_worst_axis_1e-16_ohm_m2": 19.7}, "ground_state": {"method": "r²SCAN", "program": "dft", "energy_above_hull_meV_per_atom": 25, "magnetic_order": "none"}, "notes_on_the_results": {"notes": ["The plasma frequency is 4.87 eV along b, 4.75 at 13° from [10−1] and 3.76 along [101], with a root mean square of 4.49. On their own k-mesh, these sums have 0.64 states per eV and atom at the Fermi level.", "The resistivity times λ is 11.6 × 10⁻¹⁶ Ω m² along b, 12.2 at 13° from [10−1] and 19.7 along [101], with a harmonic mean of 13.7."]}, "run_times": {"this_property": ["r²SCAN single point with band energies, 8 runs (9 atoms, 240 k-points): from 10 s (bands at 113 k-points) to 37 s (bands at 1,012 k-points) on 16 vCPUs (AMD EPYC), summing to 3.7 min.", "BoltzTraP2, band interpolation and Boltzmann transport, 4 runs (9 atoms): from 3 s (5 bands, 113 irreducible k-points) to 17 s (6 bands, 2,023 irreducible k-points) on 4 vCPUs (Intel Xeon), summing to 30 s.", "Together these used 61 vCPU-minutes."]}}